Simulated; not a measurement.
{"material": "amorphous Ta₂O₅", "defect": "Au in place of Ta", "method": "These results are calculated by density functional theory, in the hybrid HSE06 unless a key names another functional. The film is modelled by 6 periodic cells, with no surface, which were chosen from 8 for a low energy and a wide gap. First the learned potential PET-MAD-S 1.6 quenched them from the melt at about 70 K/ps, with springs to keep hot anions from pairing. r²SCAN then aged each by keeping whichever of over 100 local disturbances lowered it, and r²SCAN+rVV10 relaxed it to zero stress. Plain r²SCAN then relaxed its atoms once more. Each site is a random Ta atom of a cell. The film only relaxes about the defect, and isn't melted or annealed with it, so an impurity that was there during growth may be bonded otherwise. Our plane-wave PAW DFT code relaxed each charge at fixed volume and spin, first in r²SCAN (500 eV) from distorted starts and from the neighbouring charges' structures, and then in HSE06 (450 eV) from the best of those, at Γ. Spin–orbit coupling and zero-point motion are left out. Charged cells have Kumagai and Oba's correction, and vertical levels that of Gake et al., both in our own code, with the film's dielectric constants from perturbation theory in r²SCAN, at Γ in one to three of its cells.", "known_error": "In our tests, mostly on vacancies, H and main-group guests in oxides and nitrides, a site's thermodynamic level in HSE06 moved by 0.05 eV in VASP at the same structures (root mean square), by 0.2 in a cell four times as large, and by 0.2 with 60% more starts, which moved a mean of six sites by 0.1. Most hardly moved, and a few by 1 eV or more. Those starts moved HSE06's vertical levels by 0.4 eV, and formation energies in both HSE06 and r²SCAN by 0.2, apart from two sites in Si₃N₄. Where we compared them, HSE06's gaps of such cells lay from about 1.5 eV under measured ones (SiO₂ and AlN) to about 1 over (Nb₂O₅), so whether a level near an edge is in a real film's gap isn't settled.", "check_against_measurements": "In HSE06, eleven vertical levels in amorphous oxides were 0.9 eV from measured absorption, photoemission and detrapping energies (root mean square), which misses our bar of 0.6, though an absorption also has the attraction that these leave out. The error in a change was 1.2 eV, against 2.1 for predicting none. HSE06's thermodynamic levels in two silicate glasses failed against redox potentials in melts: under 80% of pairs were in order, and changes were worse than predicting none. A melt compensates each charge and these cells don't, and the errors follow the defect's charge, by about 1 eV for each unit.", "definitions": "A level is the Fermi level at which two relaxed charges are equal in energy, whatever barrier lies between them. A vertical level keeps the atoms of its first charge, and has no attraction between electron and hole. Each method's edges are its own highest filled and lowest empty levels of the same cell with nothing added. They can be tail states, and they and the film's own traps can lie on the miscoordinated atoms that a fast quench leaves. U is the level at which a charge gains an electron less that at which it loses one. It is given only at sites where every carrier is on or beside the defect, and the spin on the Au changes in both steps with no bond between anions made or broken, so its mean needn't be the difference of the mean levels. A carrier counts as spread if under about half of it lies in a sphere of 15 atoms' volume. So small a cell can't hold a shallow, hydrogen-like state. A state with no unpaired electron is spin-restricted. Each method has its own state of each charge, which is the lowest that it found, except that one with a spread carrier has to be 0.7 eV lower to count, and one with a carrier trapped elsewhere 0.5 eV. Charges that weren't tried can be lower, as the film itself can trap further carriers. A bond is any contact within 0.45 Å of the covalent radii's sum that no third atom bridges at over 80°. Formation energies have the Fermi level at the method's own valence edge, and exchange atoms with fcc Au and bcc Ta. They leave out what the glass itself gained, where undoing the defect shows a gain. If the Au held all the change, its formal valence would be the charge plus 5. An atom's spin or share is that in its Voronoi cell.", "charges_tried": ["0", "−1", "−2", "−3", "−4"], "site": "3 of 6", "place_angstrom": [9.15, 4.9, 10.83], "bonds_of_the_Ta_that_was_there_in_r2scan": "O at 1.78, O at 2.02, O at 2.04, O at 2.04, O at 2.06, O at 2.15, O at 2.50 Å", "the_host_cells_atoms_by_number_of_bonds_in_r2scan": {"O": {"2": 53, "3": 22}, "Ta": {"5": 11, "6": 16, "7": 3}}, "structure_before_relaxing_made_from_the_r2scan_host": {"lattice_angstrom": [[11.624, -0.407, 0.183], [-0.397, 11.579, -0.076], [0.184, -0.077, 10.814]], "positions_angstrom": {"O1": [2.91, 5.74, 5.23], "O2": [9.47, 3.87, 9.41], "O3": [9.46, 6.57, 5.04], "O4": [4.05, 11.35, 11.11], "O5": [1.87, 8.79, 4.01], "O6": [4.8, 4.68, 3.79], "O7": [8.58, 9.22, 6.25], "O8": [9.9, 10.97, 2.96], "O9": [0.18, 5.49, 5.6], "O10": [2.19, 9.93, 1.69], "O11": [-0.23, 8.32, 6.18], "O12": [9.39, 3.57, 1.46], "O13": [-0.16, 4.14, 3.32], "O14": [2.23, 11.22, 5.72], "O15": [3.24, 1.93, 1.43], "O16": [4.48, 6.99, 6.96], "O17": [4.44, 8.81, 9.88], "O18": [5.48, 8.97, 5.09], "O19": [1.56, 3.87, 1.14], "O20": [4.92, 6.21, 9.63], "O21": [5.24, 0.93, 8.6], "O22": [9.74, 9.31, 0.92], "O23": [8.48, 1.84, 3.33], "O24": [10.16, 2.31, 7.24], "O25": [7.59, 8.34, 3.46], "O26": [4.18, 1.59, 3.75], "O27": [10.09, -0.37, 7.92], "O28": [4.41, 3.44, 9.27], "O29": [1.49, 6.33, 2.96], "O30": [11.2, 1.51, 1.53], "O31": [-0.09, 6.08, 8.19], "O32": [5.13, 4.33, 6.66], "O33": [-0.27, 8.4, 2.58], "O34": [5.94, 2.55, 2.35], "O35": [7.23, 10.84, 2.43], "O36": [6.73, 3.68, 8.77], "O37": [1.76, 13.21, -1.05], "O38": [2.32, 7.27, 9.05], "O39": [6.88, 7.98, 7.79], "O40": [6.9, 8.16, 10.64], "O41": [7.65, 4.67, 3.51], "O42": [7.25, 4.02, 0.59], "O43": [9.58, 0.05, 10.85], "O44": [4.47, 10.83, 3.06], "O45": [11.07, 4.9, 0.4], "O46": [9.02, 6.4, 2.07], "O47": [0.69, 7.58, 11.17], "O48": [9.08, 4.74, 6.98], "O49": [2.39, 8.75, 6.8], "O50": [6.99, 10.84, 4.9], "O51": [8.37, 1.56, 9.04], "O52": [4.29, 4.05, 0.85], "O53": [3.9, 2.04, 6.41], "O54": [9.53, 7.35, 7.84], "O55": [-0.35, 10.74, 5.89], "O56": [5.95, 5.96, 11.87], "O57": [0.88, 0.93, 7.91], "O58": [3.18, -1.08, 8.9], "O59": [7.08, 11.04, 7.51], "O60": [3.07, 7.34, 1.13], "O61": [5.25, 8.53, 2.11], "O62": [0.72, -0.31, 0.19], "O63": [7.61, 5.75, 9.79], "O64": [0.04, 9.92, 8.49], "O65": [0.96, 2.04, 5.49], "O66": [4.92, 9.73, 7.63], "O67": [6.52, 6.42, 5.03], "O68": [2.02, 0.41, 3.39], "O69": [6.92, -0.78, 10.13], "O70": [1.96, 4.55, 9.61], "O71": [7.03, 2.34, 6.74], "O72": [9.84, 0.5, 5.37], "O73": [8.9, 9.35, 9.11], "O74": [9.72, 6.78, 10.38], "O75": [2.49, 3.43, 3.85], "Ta76": [10.29, 7.63, 1.27], "Ta77": [10.3, 11.22, 1.13], "Ta78": [0.98, 6.12, 9.67], "Ta79": [8.75, 0.09, 3.91], "Ta80": [5.81, 4.73, 10.26], "Ta81": [4.82, 5.68, 5.52], "Ta82": [10.14, 9.24, 7.38], "Ta83": [10.43, 6.03, 6.7], "Ta84": [1.26, 9.54, 5.57], "Ta85": [11.37, 3.35, 1.74], "Ta86": [1.44, 5.05, 4.26], "Ta87": [5.32, 2.56, 7.62], "Ta88": [5.12, -0.74, 9.55], "Ta89": [1.64, 8.18, 2.1], "Ta90": [2.95, 3.08, 10.59], "Ta91": [7.98, 7.63, 9.27], "Ta92": [4.91, 7.6, 0.51], "Ta93": [6.03, 9.7, 3.36], "Ta94": [8.53, -0.27, 9.2], "Ta95": [7.65, 3.27, 2.39], "Ta96": [1.54, -0.26, 9.19], "Ta97": [6.67, 9.5, 6.53], "Ta98": [4.18, 3.25, 2.73], "Ta99": [2.67, 1.37, 5.02], "Ta100": [3.47, 0.06, 2.2], "Ta101": [11.16, 0.83, 6.7], "Ta102": [8.04, 6.6, 3.88], "Ta103": [8.47, 3.08, 7.84], "Ta104": [3.69, 8.22, 8.07], "Au105": [9.15, 4.9, 10.83]}}, "gap_in_hse06_ev": 4.79, "gap_in_r2scan_ev": 3.71, "levels": [{"charges": "0/−1", "above_valence_edge_in_hse06_ev": 1.81, "below_conduction_edge_in_hse06_ev": 2.98, "above_valence_edge_in_r2scan_ev": 0.75, "notes_on_hse06": ["Here the spin changes on the atoms beside the Au, and hardly on the Au itself."]}, {"charges": "−1/−2", "above_valence_edge_in_hse06_ev": 1.5, "below_conduction_edge_in_hse06_ev": 3.29, "above_valence_edge_in_r2scan_ev": 0.89, "notes_on_hse06": ["Here the spin changes on the atoms beside the Au, and hardly on the Au itself."]}, {"charges": "−2/−3", "above_valence_edge_in_hse06_ev": 2.99, "below_conduction_edge_in_hse06_ev": 1.8, "above_valence_edge_in_r2scan_ev": 2.3}, {"charges": "−3/−4", "above_valence_edge_in_hse06_ev": 2.38, "below_conduction_edge_in_hse06_ev": 2.42, "above_valence_edge_in_r2scan_ev": 1.65}, {"charges": "0/−2", "above_valence_edge_in_hse06_ev": 1.66, "below_conduction_edge_in_hse06_ev": 3.13, "above_valence_edge_in_r2scan_ev": 0.82}, {"charges": "−2/−4", "above_valence_edge_in_hse06_ev": 2.68, "below_conduction_edge_in_hse06_ev": 2.11, "above_valence_edge_in_r2scan_ev": 1.97}], "vertical_levels": [{"from_charge": "0", "to_charge": "−1", "above_valence_edge_in_hse06_ev": 4.37, "below_conduction_edge_in_hse06_ev": 0.43}, {"from_charge": "−1", "to_charge": "−2", "above_valence_edge_in_hse06_ev": 2.79, "below_conduction_edge_in_hse06_ev": 2.01}, {"from_charge": "−2", "to_charge": "−1", "above_valence_edge_in_hse06_ev": 0.33, "below_conduction_edge_in_hse06_ev": 4.46}, {"from_charge": "−2", "to_charge": "−3", "above_valence_edge_in_hse06_ev": 4.73, "below_conduction_edge_in_hse06_ev": 0.07}, {"from_charge": "−3", "to_charge": "−2", "above_valence_edge_in_hse06_ev": 1.46, "below_conduction_edge_in_hse06_ev": 3.33}, {"from_charge": "−3", "to_charge": "−4", "above_valence_edge_in_hse06_ev": 4.55, "below_conduction_edge_in_hse06_ev": 0.24}, {"from_charge": "−4", "to_charge": "−3", "above_valence_edge_in_hse06_ev": 1.11, "below_conduction_edge_in_hse06_ev": 3.69}], "u_by_charge_in_hse06_ev": {"−3": -0.61}, "states_in_hse06": [{"charge": "0", "unpaired_electrons": 0, "carriers": "on or beside the defect", "lowest_of_the_charges_tried_at_fermi_levels": "below 1.66 eV", "formation_energy_in_r2scan_ev": 12.44, "bonds_of_the_added_Au": "O at 1.93, O at 1.96, O at 1.97, O at 1.98 Å", "new_bonds_between_anions": ["O2–O63 at 1.42 Å"], "other_minima": [{"uncorrected_energy_over_this_in_hse06_ev": 0.64, "unpaired_electrons": 0}], "unpaired_electrons_tried_in_either_method": [0, 2, 4], "starts": {"HSE06": 2, "r²SCAN": 29}, "largest_force_ev_per_angstrom": 0.013, "relaxed_positions_of_atoms_that_moved_over_0.15_angstrom": {"O1": [2.84, 5.34, 5.56], "O2": [8.74, 4.84, 9.11], "O3": [9.32, 6.71, 5.11], "O5": [1.94, 8.91, 4.22], "O6": [4.65, 4.74, 3.73], "O8": [9.87, 11.15, 3.02], "O9": [0.08, 5.63, 5.43], "O10": [2.37, 9.96, 1.78], "O12": [9.47, 3.16, 1.64], "O13": [-0.02, 4.18, 3.18], "O14": [2.17, 11.31, 5.85], "O19": [1.69, 3.92, 1.08], "O22": [9.84, 9.22, 1.14], "O23": [8.26, 1.92, 3.58], "O24": [10.2, 2.42, 7.41], "O29": [1.87, 6.37, 3.22], "O30": [11.53, 1.31, 1.56], "O31": [-0.21, 5.88, 8.03], "O32": [5.3, 4.25, 6.6], "O33": [0.17, 8.32, 2.15], "O36": [6.69, 3.53, 8.73], "O37": [1.86, 13.08, -1.02], "O38": [2.32, 7.0, 8.93], "O41": [7.6, 4.75, 3.37], "O42": [7.24, 3.78, 0.5], "O45": [11.09, 4.04, -0.1], "O46": [9.28, 6.45, 2.34], "O47": [0.34, 6.84, 10.89], "O48": [9.04, 4.63, 6.68], "O51": [8.47, 1.7, 9.08], "O62": [0.66, -0.46, 0.11], "O63": [7.59, 5.63, 9.37], "O64": [0.14, 9.92, 8.3], "O70": [2.0, 4.25, 9.42], "O72": [9.8, 0.64, 5.47], "O74": [9.47, 7.03, 10.41], "Ta76": [10.28, 7.41, 1.13], "Ta77": [10.28, 11.08, 1.17], "Ta78": [0.95, 5.81, 9.44], "Ta84": [1.24, 9.62, 5.78], "Ta85": [11.53, 3.12, 1.66], "Ta89": [1.95, 8.23, 2.39], "Ta103": [8.37, 3.12, 7.71], "Au105": [9.29, 3.99, 10.79]}}, {"charge": "−1", "unpaired_electrons": 1, "carriers": "on or beside the defect", "formation_energy_in_r2scan_ev": 13.2, "correction_included_in_hse06_ev": 0.05, "bonds_of_the_added_Au": "O at 1.90, O at 1.95, O at 1.97, O at 2.01 Å", "atoms_with_most_spin": [{"atom": "O2", "spin": 0.8, "from_the_added_atom_angstrom": 1.9, "bonds": "Au at 1.90, Ta at 2.13 Å"}, {"atom": "Au105", "spin": 0.1}], "unpaired_electrons_tried_in_either_method": [1, 3], "starts": {"HSE06": 3, "r²SCAN": 16}, "largest_force_ev_per_angstrom": 0.022, "relaxed_positions_of_atoms_that_moved_over_0.15_angstrom": {"O2": [9.49, 3.39, 9.55], "O3": [9.39, 6.49, 5.25], "O8": [9.85, 11.22, 2.91], "O10": [2.36, 9.93, 1.71], "O12": [9.42, 3.43, 1.54], "O23": [8.26, 1.91, 3.37], "O30": [11.36, 1.51, 1.43], "O33": [-0.06, 8.77, 2.52], "O34": [5.91, 2.62, 2.51], "O41": [7.6, 4.88, 3.22], "O42": [7.0, 3.67, 0.46], "O45": [11.12, 4.78, 0.18], "O46": [9.37, 6.64, 2.47], "O47": [0.72, 7.45, 11.29], "O48": [9.18, 4.71, 7.22], "O63": [7.71, 5.73, 9.62], "O70": [2.14, 4.61, 9.54], "O74": [9.64, 7.07, 10.54], "Ta76": [10.37, 7.72, 1.39], "Ta78": [1.13, 6.13, 9.7], "Ta95": [7.65, 3.37, 2.21], "Au105": [9.49, 5.15, 10.26]}}, {"charge": "−2", "unpaired_electrons": 0, "carriers": "on or beside the defect", "lowest_of_the_charges_tried_at_fermi_levels": "above 1.66 eV and below 2.68 eV", "formation_energy_in_r2scan_ev": 14.09, "correction_included_in_hse06_ev": 0.21, "bonds_of_the_added_Au": "O at 1.90, O at 1.97, O at 1.98, O at 2.01 Å", "other_minima": [{"uncorrected_energy_over_this_in_hse06_ev": 0.15, "unpaired_electrons": 0}], "unpaired_electrons_tried_in_either_method": [0, 2], "starts": {"HSE06": 3, "r²SCAN": 21}, "largest_force_ev_per_angstrom": 0.021, "relaxed_positions_of_atoms_that_moved_over_0.15_angstrom": {"O2": [9.32, 3.4, 9.62], "O3": [9.42, 6.5, 5.21], "O8": [9.85, 11.27, 2.92], "O10": [2.35, 9.93, 1.7], "O12": [9.42, 3.48, 1.6], "O22": [9.69, 9.41, 1.07], "O23": [8.25, 1.92, 3.39], "O30": [11.35, 1.52, 1.4], "O31": [0.05, 6.15, 8.21], "O33": [-0.06, 8.79, 2.51], "O34": [5.91, 2.61, 2.53], "O41": [7.58, 4.89, 3.24], "O42": [6.97, 3.68, 0.5], "O45": [11.13, 4.76, 0.17], "O46": [9.35, 6.64, 2.46], "O47": [0.71, 7.44, 11.29], "O48": [9.21, 4.74, 7.18], "O51": [8.21, 1.43, 8.91], "O63": [7.72, 5.74, 9.64], "O70": [2.14, 4.6, 9.53], "O74": [9.66, 7.13, 10.53], "Ta76": [10.36, 7.73, 1.38], "Ta79": [8.65, 0.2, 3.9], "Ta95": [7.65, 3.39, 2.23], "Au105": [9.5, 5.18, 10.26]}}, {"charge": "−3", "unpaired_electrons": 1, "carriers": "on or beside the defect", "formation_energy_in_r2scan_ev": 16.39, "correction_included_in_hse06_ev": 0.4, "bonds_of_the_added_Au": "O at 2.02, O at 2.06, O at 2.12, O at 2.35 Å", "atoms_with_most_spin": [{"atom": "Au105", "spin": 0.53}, {"atom": "O45", "spin": 0.19, "from_the_added_atom_angstrom": 2.1, "bonds": "Ta at 2.00, Ta at 2.08, Au at 2.12 Å"}], "unpaired_electrons_tried_in_either_method": [1], "starts": {"HSE06": 1, "r²SCAN": 19}, "largest_force_ev_per_angstrom": 0.009, "relaxed_positions_of_atoms_that_moved_over_0.15_angstrom": {"O1": [2.76, 5.44, 5.51], "O2": [9.24, 4.59, 8.39], "O3": [9.31, 6.63, 5.34], "O5": [1.94, 8.88, 4.35], "O6": [4.61, 4.87, 3.71], "O9": [-0.1, 5.38, 5.55], "O10": [2.49, 9.97, 1.92], "O13": [-0.05, 4.14, 3.15], "O14": [2.16, 11.32, 5.84], "O17": [4.26, 8.84, 10.05], "O20": [4.67, 6.32, 9.68], "O22": [9.79, 9.21, 1.02], "O23": [8.35, 1.87, 3.16], "O28": [4.56, 3.41, 9.27], "O29": [1.55, 6.42, 3.3], "O30": [11.36, 1.34, 1.53], "O31": [-0.05, 5.91, 8.0], "O32": [5.18, 4.22, 6.56], "O33": [0.19, 8.52, 2.03], "O34": [5.91, 2.73, 2.48], "O36": [6.79, 3.55, 8.58], "O38": [2.22, 7.16, 9.1], "O40": [6.75, 8.2, 10.54], "O41": [7.61, 4.84, 3.24], "O42": [7.08, 3.8, 0.37], "O44": [4.69, 10.96, 3.11], "O45": [11.33, 3.91, -0.27], "O46": [9.42, 6.55, 2.56], "O47": [0.23, 6.72, 10.98], "O48": [8.84, 4.26, 6.11], "O49": [2.52, 8.74, 7.09], "O56": [6.03, 5.94, 11.73], "O57": [0.84, 1.06, 7.96], "O58": [3.21, -0.83, 8.94], "O60": [3.07, 7.34, 1.31], "O63": [7.17, 5.85, 9.3], "O64": [0.2, 9.99, 8.29], "O66": [4.95, 9.58, 7.83], "O70": [2.23, 4.39, 9.38], "O71": [6.93, 2.13, 6.58], "O72": [9.79, 0.68, 5.34], "O74": [9.29, 6.92, 10.56], "Ta76": [10.25, 7.39, 1.17], "Ta77": [10.28, 11.04, 1.13], "Ta78": [0.97, 5.78, 9.49], "Ta80": [5.89, 4.75, 10.12], "Ta83": [10.07, 5.61, 6.85], "Ta84": [1.29, 9.57, 5.96], "Ta85": [11.45, 3.15, 1.58], "Ta86": [1.3, 4.98, 4.37], "Ta89": [1.91, 8.28, 2.5], "Ta95": [7.63, 3.38, 2.19], "Ta100": [3.64, 0.14, 2.28], "Ta102": [8.03, 6.59, 4.04], "Ta103": [8.4, 3.02, 7.53], "Ta104": [3.77, 7.94, 8.31], "Au105": [9.42, 4.09, 10.34]}}, {"charge": "−4", "unpaired_electrons": 0, "carriers": "on or beside the defect", "lowest_of_the_charges_tried_at_fermi_levels": "above 2.68 eV", "formation_energy_in_r2scan_ev": 18.03, "correction_included_in_hse06_ev": 0.84, "bonds_of_the_added_Au": "O at 1.98, O at 2.04 Å", "unpaired_electrons_tried_in_either_method": [0, 2], "starts": {"HSE06": 2, "r²SCAN": 17}, "largest_force_ev_per_angstrom": 0.023, "relaxed_positions_of_atoms_that_moved_over_0.15_angstrom": {"O1": [2.8, 5.37, 5.73], "O2": [9.26, 4.56, 8.43], "O3": [9.34, 6.61, 5.37], "O5": [1.93, 8.85, 4.45], "O6": [4.39, 5.0, 3.64], "O8": [9.92, 11.33, 2.96], "O9": [-0.05, 5.39, 5.69], "O10": [2.49, 9.93, 2.01], "O14": [2.13, 11.3, 5.85], "O15": [3.41, 1.91, 1.41], "O16": [4.58, 6.88, 6.88], "O17": [4.23, 8.84, 10.03], "O19": [1.79, 3.79, 1.39], "O20": [4.71, 6.37, 9.64], "O22": [9.93, 9.4, 1.17], "O23": [8.21, 1.9, 3.15], "O29": [1.7, 6.36, 3.45], "O30": [11.37, 1.61, 1.32], "O31": [-0.11, 5.94, 8.15], "O32": [5.27, 4.18, 6.43], "O33": [0.28, 8.27, 2.11], "O34": [5.85, 3.0, 2.67], "O35": [7.36, 10.75, 2.43], "O36": [6.73, 3.56, 8.61], "O38": [2.35, 7.02, 8.99], "O40": [6.71, 8.23, 10.54], "O41": [7.74, 4.93, 3.1], "O42": [6.88, 3.68, 0.39], "O44": [4.71, 10.98, 3.1], "O45": [11.57, 5.18, 0.82], "O46": [9.5, 6.73, 2.57], "O47": [0.21, 7.78, 10.35], "O48": [8.83, 4.26, 6.16], "O49": [2.56, 8.71, 7.14], "O56": [6.01, 5.95, 11.72], "O57": [0.8, 1.12, 7.95], "O58": [3.24, -0.73, 8.87], "O60": [3.07, 7.3, 1.3], "O63": [7.19, 5.82, 9.35], "O64": [0.28, 10.03, 8.2], "O66": [4.97, 9.59, 7.82], "O67": [6.47, 6.28, 4.91], "O70": [1.82, 4.4, 9.71], "O71": [6.93, 2.12, 6.63], "O72": [9.7, 0.67, 5.36], "O74": [9.19, 6.98, 10.69], "O75": [2.44, 3.34, 4.0], "Ta76": [10.32, 7.62, 1.1], "Ta77": [10.38, 11.36, 1.13], "Ta79": [8.68, 0.24, 3.86], "Ta83": [10.07, 5.6, 6.9], "Ta84": [1.29, 9.55, 6.05], "Ta85": [11.51, 3.49, 1.76], "Ta86": [1.4, 4.97, 4.57], "Ta89": [2.0, 8.21, 2.59], "Ta95": [7.61, 3.42, 2.12], "Ta96": [1.56, -0.09, 9.14], "Ta98": [4.02, 3.37, 2.69], "Ta100": [3.64, 0.14, 2.29], "Ta103": [8.39, 3.01, 7.59], "Ta104": [3.89, 7.89, 8.28], "Au105": [9.61, 4.0, 10.29]}}]}